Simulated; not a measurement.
{"formula": "Rh3InAl2", "space_group": "P4/mmm", "property": "Bader charges", "method": {"name": "r²SCAN, with Bader's analysis of the density", "program": "our DFT code", "known_error": "In our tests on over 100 crystals, our DFT code's and VASP's mean charges of an element differed by 0.01 e in the median, and by about 0.3 e at most, in perchlorates, where our DFT code's match a calculation with all the electrons."}, "notes": ["Sites are numbered by element in the order of the structure's list, and are given only where an element's atoms differ by 0.05 e or more.", "A Bader charge is not an oxidation state: in a salt it's usually smaller, and in an alloy it also counts how the atoms share the space.", "Our own script averages the atoms' charges, and gives any maximum of the density on a bond between two like atoms of a non-metal or metalloid to those atoms.", "Electrons between the atoms, as in an electride, count as an atom's unless the density has a maximum there."], "structure": {"cell": {"a": 2.979, "c": 9.674}, "sites": [["Rh", "1a", 0, 0, 0], ["Rh", "2g", 0, 0, 0.3061], ["In", "1d", 0.5, 0.5, 0.5], ["Al", "2h", 0.5, 0.5, 0.1567]], "relaxed_in": "r²SCAN", "starting_structure": "a calculated one from the Alexandria database"}, "values": {"mean_charges_e": {"Rh": -1.59, "In": 0.61, "Al": 2.08}, "charges_of_unlike_sites_e": {"Rh1": -1.95, "Rh2": -1.41}, "mean_basin_volumes_Å3": {"Rh": 20.2, "In": 15.2, "Al": 5.1}}, "ground_state": {"method": "r²SCAN", "program": "our DFT code", "energy_above_hull_meV_per_atom": 12, "magnetic_order": "none"}, "run_times": {"this_property": ["Our DFT code, r²SCAN single point with Bader charges (6 atoms, 1,014 k-points): 14 s on 4 vCPUs (AMD EPYC)."]}}